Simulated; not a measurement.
{"formula": "Cs2Ge2S5", "space_group": "C2/c", "property": "lattice thermal conductivity", "of": {"temperature_K": 300}, "method": {"name": "the phonons' Boltzmann equation with three-phonon, four-phonon and isotope scattering, and wave-like tunnelling between branches, on forces from r²SCAN+rVV10", "program": "The DFT code, phono3py 4.13 and FourPhonon 1.3, with our own scripts for the force constants", "known_error": "In our test of r²SCAN near 300 K on 44 crystals that are bonded in three dimensions, it lay typically 13% above single crystals' measured values and 50% above polycrystals', and one in ten was off by a factor of 2."}, "notes": ["The conductivity is a mean over directions, for the perfect lattice as it is at 0 K, whether or not that survives to this temperature.", "The force constants were fitted to the forces in 70 randomly displaced supercells, with Born charges found by perturbation theory with r²SCAN.", "The strongest bonds set the cubic forces' share, which says little of a loosely held atom.", "The carriers' medians are weighted by the heat that each mode carries, and that of the free path needn't be the product of the other two. These medians follow whichever modes still carry the heat, so more scattering can raise them.", "Branches are counted from the lowest at each wavevector.", "The phonons' mesh has 126 wavevectors, and a listed mode's share of the heat is that of all its equivalent wavevectors together. The modes nearest Γ also stand for the longer waves that the mesh misses, so their shares, and those of the lowest frequencies, depend on the mesh.", "Tunnelling between branches is in the conductivity, and is left out of the shares of the heat and of the medians.", "An element's sites are numbered in the order in which the structure lists them.", "Wavevectors q are in the reciprocal axes of the conventional cell.", "The remaining notes are on the crystal's structure and ground state.", "The gap in r²SCAN+rVV10 is typically 20 to 30% too narrow, by our tests."], "values": {"conductivity_W_per_m_K": 0.37, "conductivity_by_axis_W_per_m_K": {"a": 0.41, "b": 0.35, "c": 0.4}, "principal_conductivities_W_per_m_K": [0.28, 0.35, 0.46], "isotopically_pure_conductivity_W_per_m_K": 0.37, "conductivity_in_100_nm_grains_W_per_m_K": 0.32, "conductivity_by_axis_within_one_100_nm_grain_W_per_m_K": {"a": 0.36, "b": 0.31, "c": 0.35}, "frequency_below_which_heat_is_carried_in_100_nm_grains_cm-1": {"50%": 20, "90%": 57}, "percent_of_heat_by_the_lowest_three_branches_in_100_nm_grains": 66, "lattice_thermal_diffusivity_mm2_per_s": 0.3, "isochoric_heat_capacity_MJ_per_m3_K": 1.21, "heat_carriers": {"median_free_path_nm": 16, "median_speed_km_per_s": 1.3, "median_lifetime_ps": 10, "percent_of_heat_capacity_that_carries_half_the_heat": 0.44}, "frequency_below_which_heat_is_carried_cm-1": {"50%": 19, "90%": 53}, "percent_of_heat_by_frequency_cm-1": {"0 to 20": 55, "20 to 30": 22, "30 to 40": 7, "40 to 50": 5, "50 to 60": 4, "60 to 70": 2, "over 70": 5}, "percent_of_heat_by_branch": {"1": 21, "2": 26, "3": 25, "4": 4, "5": 3, "6": 2, "7 to 108": 20}, "modes_that_carry_the_most_heat": [{"branch": 3, "at": "q = (0, 0, 1/7)", "equivalent_wavevectors": 2, "frequency_cm-1": 14, "speed_km_per_s": 2.8, "lifetime_ps": 21, "percent_of_heat": 5.1}, {"branch": 3, "at": "q = (0, 1/3, 0)", "equivalent_wavevectors": 2, "frequency_cm-1": 19, "speed_km_per_s": 2.5, "lifetime_ps": 15, "percent_of_heat": 4.6}, {"branch": 3, "at": "q = (1/3, 0, 0)", "equivalent_wavevectors": 2, "frequency_cm-1": 19, "speed_km_per_s": 2.5, "lifetime_ps": 14, "percent_of_heat": 4.2}, {"branch": 3, "at": "q = (1/3, 0, −1/7)", "equivalent_wavevectors": 2, "frequency_cm-1": 23, "speed_km_per_s": 2.7, "lifetime_ps": 11, "percent_of_heat": 3.6}, {"branch": 2, "at": "q = (0, 1/3, 1/7)", "equivalent_wavevectors": 4, "frequency_cm-1": 14, "speed_km_per_s": 1.6, "lifetime_ps": 17, "percent_of_heat": 3.3}, {"branch": 2, "at": "q = (1/3, 0, −1/7)", "equivalent_wavevectors": 2, "frequency_cm-1": 11, "speed_km_per_s": 1.4, "lifetime_ps": 32, "percent_of_heat": 3.0}, {"branch": 3, "at": "q = (0, 1/3, 1/7)", "equivalent_wavevectors": 4, "frequency_cm-1": 22, "speed_km_per_s": 2.1, "lifetime_ps": 8.3, "percent_of_heat": 2.8}, {"branch": 1, "at": "q = (0, 1/3, 1/7)", "equivalent_wavevectors": 4, "frequency_cm-1": 11, "speed_km_per_s": 1.4, "lifetime_ps": 19, "percent_of_heat": 2.7}], "heat_capacity_weighted_anharmonic_linewidth_percent_of_frequency": 3.4, "cubic_forces_at_classical_thermal_displacements_percent_of_harmonic": 20, "four_phonon_percent_of_heat_carrying_phonons_scattering": 14, "tunnelling_percent_of_conductivity": 33}, "structure": {"cell": {"a": 15.642, "b": 15.832, "c": 9.477, "beta": 107.64}, "sites": [["Cs", "8f", 0.1349, 0.0695, 0.1443], ["Cs", "8f", 0.1524, 0.3635, 0.376], ["Ge", "8f", 0.0648, 0.2044, 0.6227], ["Ge", "8f", 0.1069, 0.3693, 0.9009], ["S", "4e", 0, 0.5488, 0.25], ["S", "4e", 0, 0.8817, 0.25], ["S", "8f", 0.0438, 0.2832, 0.0298], ["S", "8f", 0.1149, 0.1307, 0.4778], ["S", "8f", 0.1721, 0.2858, 0.7687], ["S", "8f", 0.2065, 0.443, 0.0524]], "relaxed_in": "r²SCAN+rVV10", "starting_structure": "a measured one from the Crystallography Open Database"}, "ground_state": {"method": "r²SCAN+rVV10", "program": "dft", "energy_above_hull_meV_per_atom": 0, "magnetic_order": "none"}, "notes_on_the_results": {"notes": ["The direction of the lowest principal value lies 34° from the normal to a and b.", "The conductivity would be 12% higher without four-phonon scattering, and unchanged in the relaxation-time approximation.", "Our own correction for the longest sound waves, which phono3py's mesh samples poorly, gives 14% of the conductivity.", "The grains' walls are taken to scatter every phonon. The conductivity in grains includes 0.12 W/(m K) of tunnelling, which was calculated again with the walls' scattering added to the modes' widths. The values by axis within one grain include tunnelling.", "Tunnelling isn't calculated again for the mean values without four-phonon scattering and with one isotope of each element, but is held at 0.12 W/(m K).", "By the fitted force constants, the lowest optical mode at Γ is 29 cm⁻¹, with 46% of its kinetic energy on Cs (25% on Cs1 and 21% on Cs2), 28% on Ge (15% on Ge1 and 13% on Ge2) and 26% on S; and the lowest mode of the waves that double the cell, at q = (1/2, 1/2, 0), is 17 cm⁻¹, with 49% of its kinetic energy on Cs (27% on Cs1 and 21% on Cs2), 27% on S and 24% on Ge (14% on Ge1). Under 40 cm⁻¹ the fit can be off by tens of cm⁻¹, and can hide a weak instability. A mode can be low because its atoms are heavy, so these shares needn't show which atom is held most loosely.", "A separate calculation of its harmonic spectrum, by frozen waves, found no imaginary mode at its own wavevectors."]}, "run_times": {"this_property": ["Drawing of randomly displaced supercells: 4 s on 4 vCPUs (Intel Xeon).", "r²SCAN+rVV10 single point, 74 runs: from 12 s (144 atoms, 1 k-point) to 5.4 min (180 atoms, 2×2×2 k-mesh) on 16 vCPUs, summing to 51 min.", "r²SCAN DFPT permittivity and Born charges with their ground state (36 atoms, 18 k-points, further k-points of its own for the field's response): 32 s on 16 vCPUs (AMD EPYC).", "phono3py and FourPhonon, phonon Boltzmann transport with three-phonon scattering and randomly sampled four-phonon processes, after a fit of force constants to given forces (36 atoms, 126 three-phonon q-points): 11 min on 16 vCPUs (Intel Xeon).", "Together these used 17 vCPU-hours."]}}